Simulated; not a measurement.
{"formula": "BiTiWO6", "space_group": "C2", "property": "magnetic ordering temperature, exchange couplings and magnons", "method": {"name": "r²SCAN+U (U = 1.4 eV on Ti and 3 eV on W) fit to collinear orders' energies, with a classical Monte Carlo", "program": "The DFT code and UppASD 6.0.2", "known_error": "On oxides and fluorides with a U it was mostly too low, and came within a quarter of the measured ordering temperature for 7 of 9 in our first test but only 1 of 11 in a second, where it gave 0.1 to 2 times the measured one, and it was far too high for a ferromagnetic iodide."}, "notes": ["The couplings are from the energies of collinear orders, with the relaxed crystal held. 19 runs were made, in cells of up to 36 atoms. The k-meshes have 24 to 48 points.", "The Curie–Weiss temperature is much rougher than an ordering temperature, and can have the wrong sign where couplings compete.", "A coupling's neighbours are the number of such pairs that an atom of its first site has, on average.", "With the same couplings, quantum spins S would have mean-field and Curie–Weiss temperatures (S + 1)/S times as large as these classical ones.", "With a U the couplings and magnons may still be too strong. Classical spins order too low, which can hide that in the temperature.", "An element's sites are numbered as they come in the structure.", "The values leave out spin–orbit coupling.", "The remaining notes are on the crystal's structure and ground state.", "The ground state's two gaps alone don't show whether spin–orbit coupling has inverted the bands.", "The gap in r²SCAN+U may be too narrow, but a U on Mo or W can also open a gap in a crystal that is really a metal.", "The magnetic orders were compared without spin–orbit coupling, which is strong on W, and can change which is lowest.", "r²SCAN+U can choose the wrong magnetic order, or give one to a crystal that really has none.", "A U can give moments to a compound with one d electron that really has none, as it does the metal SrVO₃, and VO₂, whose ions really pair.", "With a U, an order of the d orbitals can distort a crystal far more than it really does."], "caution": "Some of these results are doubtful; see the notes after them.", "values": {"curie_temperature_K": 12, "mean_field_temperature_K": 15, "curie_weiss_temperature_K": 15, "model_keeps_the_order": true, "magnon_bandwidth_meV": 13, "spin_wave_stiffness_meV_Å2": 42, "exchange_stiffness_pJ_per_m": 0.14, "mean_spins_with_what_they_induce_μB": {"W1": 1.0, "W2": 1.0}, "chief_couplings": [{"pair": "W1–W1", "distance_Å": 5.19, "neighbours": 2, "J_meV": 0.12}, {"pair": "W1–W1", "distance_Å": 5.23, "neighbours": 4, "J_meV": 0.46}, {"pair": "W2–W2", "distance_Å": 5.19, "neighbours": 2, "J_meV": 0.41}, {"pair": "W2–W2", "distance_Å": 5.23, "neighbours": 4, "J_meV": 0.4}, {"pair": "W1–W2", "distance_Å": 5.79, "neighbours": 2, "J_meV": 0.07}, {"pair": "W1–W2", "distance_Å": 5.81, "neighbours": 2, "J_meV": 0.19}, {"pair": "W1–W2", "distance_Å": 7.76, "neighbours": 2, "J_meV": 0.57}]}, "structure": {"cell": {"a": 5.19, "b": 9.082, "c": 9.907, "beta": 90.34}, "sites": [["Bi", "4c", 0.001, 0, 0.2503], ["Ti", "2a", 0, 0.6535, 0], ["Ti", "2b", 0, 0.325, 0.5], ["W", "2a", 0, 0.3281, 0], ["W", "2b", 0, 0.6582, 0.5], ["O", "4c", 0.1311, 0.4942, 0.8889], ["O", "4c", 0.1316, 0.491, 0.3949], ["O", "4c", 0.1753, 0.1755, 0.3895], ["O", "4c", 0.1811, 0.8061, 0.395], ["O", "4c", 0.1865, 0.171, 0.8909], ["O", "4c", 0.1928, 0.8066, 0.896]], "relaxed_in": "r²SCAN+U (U = 1.4 eV on Ti and 3 eV on W)", "starting_structure": "a calculated one from the Alexandria database"}, "ground_state": {"method": "r²SCAN+U", "program": "dft", "energy_above_hull_meV_per_atom": 59, "magnetic_order": "ferromagnetic"}, "notes_on_the_results": {"notes": ["They are fitted to E = −Σ J e·e over pairs of unit vectors, so a positive J favours parallel spins. There are 8 couplings, out to 7.8 Å, which take in those of longer bonds. Of the couplings, 1 is too small to tell from none, and taken as none. The fit misses the energies by 0.06 meV per spin, where those energies span 2.9 meV per spin. So large a misfit could hide weak couplings that matter, so the results are rough.", "All of one atom's couplings add up to: W1 +3.75, W2 +4.08 meV.", "In the model this order is stable against every small turn, so no spiral, canting or other order lies lower.", "The magnons are from linear spin-wave theory without anisotropy. Their stiffness is the geometric mean of three principal values that run from 23 to 77 meV Å².", "The remaining notes are on the crystal's structure and ground state.", "The crystal's relaxation began in space group P-31c with 18 atoms in the primitive cell, and didn't keep that symmetry."]}, "run_times": {"this_property": ["r²SCAN+U single point, 2 runs (18 atoms, 48 k-points, spin-polarised): 26 to 37 s each on 4 vCPUs (AMD EPYC).", "r²SCAN+U single point, 17 runs (36 atoms, 24 k-points, spin-polarised): 22 to 55 s each on 16 vCPUs (AMD EPYC), summing to 10 min.", "UppASD, classical Heisenberg Monte Carlo temperature scan with the model's ground state and spin waves (2 spins and 12 couplings per cell, supercells of some thousands of spins): 15 s on 16 vCPUs (Intel Xeon).", "Together these used 2.9 vCPU-hours."]}}